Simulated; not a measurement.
{"formula": "CuFe2InSe4", "space_group": "I-42m", "property": "lattice thermal conductivity", "of": {"temperature_K": 600}, "method": {"name": "the phonons' Boltzmann equation with three-phonon, four-phonon and isotope scattering but none by spins, and wave-like tunnelling between branches, on forces from r²SCAN", "program": "The DFT code, phono3py 4.13 and FourPhonon 1.3, with our own scripts for the force constants", "known_error": "In our tests near 300 K, some in PBEsol, crystals that were too anharmonic for this method or had imaginary modes came out at 0.3 to 4 times the measured value."}, "notes": ["The crystal is taken as perfectly ordered, and any mixing of its elements on one kind of site, as in a solid solution, would usually lower the conductivity, and greatly if their masses differ widely.", "The forces are those of the antiferromagnetic state that was calculated, at 0 K. Heat that the spins carry is left out, and so is their scattering of phonons. That scattering would lower the lattice's part, above all where the spins are disordered. In our test at 300 K, MnF₂, MnO and MnTe, and NiO and Fe₂O₃ with a U, came out at 0.7 to 1.4 times their measured conductivities, but Cr₂O₃ at 3.4 times.", "Wavevectors q are in the reciprocal axes of the conventional cell.", "The remaining notes are on the crystal's structure and ground state.", "r²SCAN's large moments can open a gap in a chalcogenide or pnictide of Fe, Co or Ni that is really a metal, as FeSe is, though a real gap may also be over twice as wide.", "r²SCAN can choose the wrong magnetic order, or give one to a crystal that really has none."], "caution": "Some of these results are doubtful; see the notes after them.", "structure": {"cell": {"a": 5.681, "c": 11.637}, "sites": [["Cu", "2a", 0, 0, 0], ["Fe", "4d", 0, 0.5, 0.25], ["In", "2b", 0, 0, 0.5], ["Se", "8i", 0.2344, 0.2344, 0.1293]], "relaxed_in": "r²SCAN", "starting_structure": "a calculated one from the Materials Project"}, "values": {"conductivity_W_per_m_K": null}, "ground_state": {"method": "r²SCAN", "program": "dft", "energy_above_hull_meV_per_atom": 55, "magnetic_order": "antiferromagnetic"}, "notes_on_the_results": {"notes": ["The conductivity isn't settled, since in displacements as large as thermal motion's at 600 K the cubic forces are 33.1% of the harmonic ones, and we trust force constants of the lattice at rest only up to 30%. Its phonons' widths are on average 4.5% of their frequencies. The fitted force constants give no imaginary phonon.", "The solution itself came to 3.31 W/(m K), as a mean over directions. That and the figures below may be far off, and count as no values. In our tests, crystals that were too anharmonic mostly came out at 0.4 to 0.9 times their measured conductivities, but CuI at 4 times. The force constants were fitted to the forces in 140 randomly displaced supercells, without the long-range forces of Born charges, for which the crystal's gap in r²SCAN is too narrow.", "By direction, the solution came to 3.40 W/(m K) in the plane of a and b, and 3.14 along c.", "The heat capacity is 1.74 MJ/(m³ K). In displacements as large as classical thermal motion's, the cubic forces are 33% of the harmonic ones. The strongest bonds set that figure, which says little of a loosely held atom. Over all the modes, most of which carry little heat, the phonons' widths are on average 4.5% of their frequencies, and would be 2.3% without four-phonon scattering. Four-phonon collisions make 29% of the scattering of those that carry the heat.", "Half of the heat is carried by phonons below 33 cm⁻¹, and nine tenths below 80, in a spectrum that reaches 235. Half is carried by free paths of over 51 nm, in modes that hold 0.82% of the heat capacity. Half is carried by phonons that are faster than 2.1 km/s, and half by those that live longer than 22 ps. These medians follow whichever modes still carry the heat, so more scattering can raise them.", "By frequency, in steps of 20 cm⁻¹ from zero, the shares of the heat are 26, 36, 22, 6, 5 and 3%, with 3% above 120. By branch, counted from the lowest at each wavevector, the first 6 carry 33, 29, 20, 1, 1 and 2%, and the other 18 together 13%.", "These are the 8 modes with the largest shares of the heat on this mesh of 1,210 wavevectors, each with its number of equivalent wavevectors, its frequency, speed and lifetime, and their joint share: branch 3 at q = (1/11, 0, 0), ×4, 20 cm⁻¹, 3.7 km/s, 75 ps, 4.2%; branch 1 at q = (1/11, 0, 0), ×4, 12 cm⁻¹, 2.2 km/s, 190 ps, 4.0%; branch 3 at q = (1/11, 0, 1/5), ×8, 33 cm⁻¹, 4.0 km/s, 31 ps, 3.7%; branch 2 at q = (1/11, 0, 0), ×4, 13 cm⁻¹, 2.4 km/s, 140 ps, 3.1%; branch 2 at q = (1/11, 0, 1/5), ×8, 18 cm⁻¹, 2.3 km/s, 78 ps, 3.0%; branch 2 at q = (1/11, 1/11, 1/5), ×8, 17 cm⁻¹, 1.8 km/s, 100 ps, 2.1%; branch 3 at q = (1/11, 1/11, 0), ×4, 31 cm⁻¹, 4.0 km/s, 36 ps, 2.1%; branch 1 at q = (1/11, 0, 1/5), ×8, 12 cm⁻¹, 1.5 km/s, 120 ps, 2.0%. The modes nearest Γ also stand for the longer waves that the mesh misses, so their shares, and those of the lowest frequencies, depend on the mesh. The four-phonon rates are sampled at random, so the lifetime and share of a mode that is scattered mostly that way can be far off.", "It would be 43% higher without four-phonon scattering, the same with one isotope of each element, and the same by relaxation times, which treat every collision as resisting the flow. Tunnelling between modes gives 5% of it, or 0.17 W/(m K), which is left out of the shares of the heat above. Our own correction for the longest sound waves, which phono3py's mesh samples poorly, gives 12% of the conductivity. In grains of 100 nm, whose walls scatter every phonon, it is 2.08 W/(m K), or 63% as much. Of the heat in those grains, tunnelling aside, half is carried below 41 cm⁻¹ and nine tenths below 94, and the lowest three branches carry 72%. With the bulk crystal's tunnelling, the conductivity within such a grain is 2.12 W/(m K) along a, 2.12 along b and 2.01 along c. Tunnelling isn't calculated again for the mean values without four-phonon scattering, with one isotope of each element and in grains, but is held at 0.17 W/(m K).", "By the fitted force constants, the lowest optical mode at Γ is 60 cm⁻¹, moving the atoms mostly perpendicular to c, with 42% of its kinetic energy on Se, 26% on Fe, 22% on In and 10% on Cu; and the lowest mode of the waves that double the cell, at q = (1/2, 1/2, 0), is 43 cm⁻¹, moving the atoms mostly perpendicular to c, with 42% of its kinetic energy on Se, 35% on In and 23% on Cu.", "At 600 K its phonons are strongly damped. Heat then also shifts their frequencies, which is left out, and can change the value by a third or more.", "A separate calculation of its harmonic spectrum, by frozen waves, found no imaginary mode at its own wavevectors."]}, "run_times": {"this_property": ["Drawing of randomly displaced supercells: 2 s on 4 vCPUs (AMD EPYC).", "r²SCAN single point, 144 runs (spin-polarised): from 60 s (24 atoms, 32 k-points) to 7.1 min (40 atoms, 32 k-points) on 16 vCPUs (AMD EPYC), summing to 5.2 h.", "phono3py and FourPhonon, phonon Boltzmann transport with three-phonon scattering and randomly sampled four-phonon processes, after a fit of force constants to given forces (8 atoms, 1,210 three-phonon q-points): 2.4 min on 16 vCPUs (AMD EPYC).", "Together these used 83 vCPU-hours."]}}